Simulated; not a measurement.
{"formula": "Pd5Cu4Au", "space_group": "P4/mmm", "property": "optical response and colour of a metal", "method": {"name": "r²SCAN", "program": "dft", "known_error": "In our tests on 21 metals, its reflectance near 633 nm missed the measured one by 4 percentage points in the median, but by 19 to 28 in copper, TiN and AuAl₂, and in an earlier test by 38 in VN."}, "notes": ["The spectrum is that of independent particles, without local fields or spin–orbit coupling. The free electrons' damping isn't calculated, but taken as 0.1 eV. The transitions between bands are smeared by 0.1 eV, and their lifetimes, which would smooth peaks and dips, are left out.", "A reflectance is a flat surface's at normal incidence, and the colour is that of its mirror reflection in daylight. They and ε are means over polarisations. The film is free-standing and has that mean ε, and the sunlight is AM1.5G. The sphere is far smaller than the wavelength, and a value for a range is a mean over photon energy.", "r²SCAN puts the filled d bands of Cu too high, so any transitions from them begin too low, in a true metal by some tenths of an eV.", "The lowest plasmon is taken as the first energy at which ε₁ rises through zero with an ε₂ under 2, or under 5 if that zero is sharp."], "structure": {"cell": {"a": 2.972, "c": 15.659}, "sites": [["Pd", "1a", 0, 0, 0], ["Pd", "2g", 0, 0, 0.1909], ["Pd", "2g", 0, 0, 0.3815], ["Cu", "2h", 0.5, 0.5, 0.0955], ["Cu", "2h", 0.5, 0.5, 0.2865], ["Au", "1d", 0.5, 0.5, 0.5]], "relaxed_in": "r²SCAN", "starting_structure": "a calculated one from the Alexandria database"}, "values": {"unscreened_plasma_energy_of_free_electrons_eV": 5.73, "least_unscreened_plasma_energy_over_polarisations_eV": 5.3, "polarisation_of_plasmon_and_onset": "across c", "lowest_plasmon_eV": null, "interband_onset_eV": null, "reflectance_percent": {"450 nm": 56, "550 nm": 60, "633 nm": 62, "650 nm": 63}, "permittivity_at_633_nm": {"ε1": -8.2, "ε2": 19}, "interband_ε2": {"0.5 eV": 29, "0.75 eV": 26, "1 eV": 27, "1.25 eV": 26, "1.5 eV": 25, "2 eV": 18, "3 eV": 10, "5 eV": 5.5}, "plasmonic_quality_−ε1/ε2_at_633_nm": 0.44, "colour_CIELAB": {"L*": 82, "a*": 1, "b*": 4, "C*": 4}, "sunlight_absorbed_by_an_opaque_piece_percent": 36, "daylight_through_a_10_nm_film_percent": 26, "width_of_hyperbolic_range_eV": 0.0, "absorption_of_a_small_sphere_in_water_um2_per_um3": {"400 to 700 nm": 19, "700 to 1350 nm": 5.1}, "mean_interband_ε2_from_800_to_2500_nm": 26}, "ground_state": {"method": "r²SCAN", "program": "dft", "energy_above_hull_meV_per_atom": 5, "magnetic_order": "none"}, "notes_on_the_results": {"notes": ["The free electrons' plasma energy is 5.73 eV (5.9 across c and 5.3 along c). The plasmon is given for light polarised across c, where the crystal conducts best. That polarisation's ε₁ first rises through zero at 7.00 eV, but with an ε₂ of 3.1 that is too damped to count as a plasmon. With such a loss a zero counts only if its width is under a fifth of its energy, and this one's width is more than that energy. That polarisation has no plasmon up to 24 eV.", "For light polarised across c, the ε₂ of the transitions between bands is already over 1 at 0.3 eV, the lowest energy that is looked at, so no onset is given.", "At 633 nm, depending on the polarisation, it reflects 63% across c and 61% along c, a contrast of 2 points.", "The absorption of a small sphere of it in water has no strong, clear peak between 0.5 and 5 eV, but rises to 77 μm² per μm³ by 5 eV. The sphere's plasmon needs ε₁ near −3.5 and a small ε₂.", "From 6.95 eV to 7.00 eV, ε₁ is negative for one polarisation and positive for another. But to count as hyperbolic it has to be larger in size than ε₂ in both, and no such range is 0.05 eV wide. Within that stretch it comes nearest at 6.97 eV, where ε is −0.02 + 3.1i across c and 0.02 + 3.0i along c."]}, "run_times": {"this_property": ["r²SCAN single point with independent-particle optics (10 atoms, 400 k-points, 164 bands, k·p interpolation between the k-points): 3.3 min on 4 vCPUs (AMD EPYC)."]}}